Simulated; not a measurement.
{"formula": "WCl6", "space_group": "P-3m1", "property": "orbital make-up of the electronic states", "method": {"name": "r²SCAN+rVV10, with Löwdin's projections of the states", "program": "our DFT code", "known_error": "In our tests on 61 crystals, our DFT code and VASP agreed within 0.05 eV on a centre and 1 point on a share nine times in ten, but another choice of orbitals often changes a share by 10 to 60% of itself, and typically moves a centre by 0.1 eV, or by 0.3 for an early metal's d and 0.7 for a metal's p."}, "notes": ["Our DFT code projects the states on free atoms' orbitals, made orthogonal by Löwdin's method, and our own script averages over energy, so counts and shares are approximate.", "A shell's centre is the mean energy of the middle 80% of its filled states, over all its element's atoms, and its marks are the means around their 10% and 90% points. Its count includes its share of the bonds, so a formally empty shell has one too.", "Energies are from the valence-band top, and states are counted down to −17 eV. A shell may have gaps between its marks, so its centre is a mean and needn't be a level. Weight in a distant band can pull a mark far out, and the centre too.", "The shares of the highest filled and the lowest empty state are means over any states that are degenerate with them. Those within 0.3 eV can differ, since a flatter band nearby can outweigh that state.", "The rest of the states lies in shells that aren't named, such as most elements' outer s, or in no orbital, as between the atoms. Most metals' empty p shells aren't projected on, so their neighbours' counts and shares take in part of that weight.", "These states are calculated without spin–orbit coupling, which would split W 5d."], "caution": "The crystal's structure or ground state is in some doubt; see the notes after the results.", "structure": {"cell": {"a": 10.423, "c": 5.618}, "sites": [["W", "1a", 0, 0, 0], ["W", "2d", "1/3", "2/3", 0.4877], ["Cl", "6i", 0.1037, 0.8963, 0.2353], ["Cl", "6i", 0.2297, 0.7703, 0.7234], ["Cl", "6i", 0.437, 0.563, 0.2521]], "relaxed_in": "r²SCAN+rVV10", "starting_structure": "a calculated one from the Materials Project"}, "values": {"filled_shells": {"W 5d": {"electrons_per_atom": 4.2, "centre_eV": null, "lower_mark_eV": null, "upper_mark_eV": -2.7}, "Cl 3p": {"electrons_per_atom": 5.2, "centre_eV": -1.84, "lower_mark_eV": -4.1, "upper_mark_eV": -0.3}}, "shares_within_0.3_eV_of_the_valence_band_top_percent": {"Cl 3p": 99}, "shares_within_0.3_eV_of_the_conduction_band_bottom_percent": {"W 5d": 62, "Cl 3p": 35, "the rest": 3}, "shares_of_the_highest_filled_state_percent": {"Cl 3p": 100}, "shares_of_the_lowest_empty_state_percent": {"W 5d": 65, "Cl 3p": 31, "the rest": 4}}, "ground_state": {"method": "r²SCAN+rVV10", "program": "our DFT code", "energy_above_hull_meV_per_atom": 0, "magnetic_order": "none"}, "notes_on_the_results": {"notes": ["Part of W 5d lies far down, among the s bands, which pull its lower mark down to −11.0 eV, and can pull its centre too, which comes out at −4.10 eV, so neither is given as a value.", "The remaining notes are on the crystal's structure and ground state.", "In our tests on crystals of molecules, so narrow a gap in r²SCAN+rVV10 was typically 25 to 40% narrower than HSE06's."]}, "run_times": {"this_property": ["Our DFT code, r²SCAN+rVV10 single point with density of states (21 atoms, 45 k-points, 360-point k-mesh for the density of states): 20 s on 16 vCPUs (AMD EPYC)."]}}